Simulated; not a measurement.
{"formula": "ZnNiOS", "space_group": "P6_3mc", "property": "effective masses", "method": {"name": "r²SCAN without spin–orbit coupling or phonons, as the bare bands' conductivity masses, averaged over each edge's carriers at 300 K", "program": "The DFT code and BoltzTraP2 26.3.1", "known_error": "We have no test on magnets, whose masses depend strongly on the functional."}, "notes": ["A carrier's mass is the harmonic mean over directions.", "The distance to the next band is the least at one k-point, among the states within 0.1 eV of the edge.", "The masses are averaged over magnetic domains.", "The moments are held in their order, which a real crystal may have lost at 300 K. Another order, even of nearly the same energy, can halve or double a heavy mass.", "The magnetic cell is 4 times as large as the crystal's primitive cell. That folds the bands, so the next band can be the same one, brought from another wavevector.", "The remaining notes are on the crystal's structure and ground state.", "A non-collinear magnetic order, of which none was calculated, may be lower.", "r²SCAN can choose the wrong magnetic order, or give one to a crystal that really has none."], "caution": "Some of these results are doubtful; see the notes after them.", "values": {"electron_mass_mₑ": 2.6, "electron_masses_by_direction_mₑ": {"in the ab plane": 2.1, "along c": 4.2}, "electron_density_of_states_mass_mₑ": 4.1, "effective_density_of_conduction_states_at_300_K_per_cm3": 2.1e+20, "distance_to_the_next_conduction_band_of_its_spin_eV": 0.0, "hole_mass_mₑ": 1.8, "hole_masses_by_direction_mₑ": {"in the ab plane": 1.2, "along c": 40}, "hole_density_of_states_mass_mₑ": 4.5, "effective_density_of_valence_states_at_300_K_per_cm3": 2.4e+20, "distance_to_the_next_valence_band_of_its_spin_eV": 0.0}, "structure": {"cell": {"a": 3.377, "c": 11.082}, "sites": [["Zn", "2a", 0, 0, 0], ["Ni", "2b", "1/3", "2/3", 0.241], ["O", "2a", 0, 0, 0.1679], ["S", "2b", "1/3", "2/3", 0.8838]], "relaxed_in": "r²SCAN", "starting_structure": "a calculated one from the Open Quantum Materials Database"}, "ground_state": {"method": "r²SCAN", "program": "dft", "energy_above_hull_meV_per_atom": 264, "magnetic_order": "antiferromagnetic"}, "notes_on_the_results": {"notes": ["HSE06 puts a band edge in another valley, so the masses may differ from these.", "The gap of these bands, 1.56 eV, is well under HSE06's, 2.82, but HSE06 can overstate the gaps of such compounds, so either may be the nearer.", "The remaining notes are on the crystal's structure and ground state.", "In its magnetic order, a distortion strains the crystal by up to 0.2% and shifts atoms by up to 0.01 Å, which is averaged out in the structure that is given.", "Without a U, the gap in r²SCAN of a compound with moments on an open d shell can be several times too narrow."]}, "run_times": {"this_property": ["r²SCAN single point with band energies, 9 runs (32 atoms, 144 k-points, spin-polarised): from 51 s (bands at 2 k-points) to 5.5 min (bands at 243 k-points) on 16 vCPUs (AMD EPYC), summing to 30 min.", "BoltzTraP2, band interpolation and Boltzmann transport (32 atoms, 26 bands, 661 irreducible k-points): 19 s on 4 vCPUs (AMD EPYC).", "Together these used 8.2 vCPU-hours."]}}